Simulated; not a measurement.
{"formula": "Sn2VF8", "space_group": "C2/m", "property": "magnetic ground state among collinear orders", "method": {"name": "r²SCAN+U+rVV10 (U = 1 eV on V)", "program": "dft", "known_error": "On oxides and halides with a U in our tests, it told rightly whether a magnet has a net moment or is an antiferromagnet in 158 of 184, missed measured ordered moments by 0.3 μB on average, and gave an order to 10 of 11 that really have none. Its competing phases and elements may have used any of our builds. Put on one zero, their energies agreed within 0.13 meV per atom in nine of ten, but about one magnetic run in fifty ended in another state."}, "notes": ["The moments are spins alone, and a site's is that within a sphere whose radius is about 0.4 of its atom's shortest bond.", "A label such as F1 counts that element's sites, in the structure's order.", "The values with spin–orbit coupling rest on a further run, with no atom moved and the spins started along c. All the others leave it out.", "In our tests on five chlorides and bromides, the gap in r²SCAN with a U was up to 1.5 eV too narrow. We have tested no fluoride, whose gap may be several eV too narrow.", "A U can give moments to a compound with one d electron that really has none, as it does the metal SrVO₃, and VO₂, whose ions really pair."], "caution": "Some of these results are doubtful; see the notes after them.", "values": {"magnetic_order": "ferromagnetic", "kind_of_order_is_decided_in_this_method": false, "net_moment_μB_per_formula_unit": 1.0, "magnetisation_T": 0.07, "site_moments_μB": {"V": 0.77, "F1": -0.03}, "with_spin_orbit": {"sizes_of_spin_moments_μB": {"V": 0.77}, "net_spin_moment_μB_per_formula_unit": 1.0}, "without_it_on_the_same_k_points": {"sizes_of_spin_moments_μB": {"V": 0.77}, "net_spin_moment_μB_per_formula_unit": 1.0}, "list_of_orders": [{"order": "spins opposed in none of the V–V pairs at 4.52 Å and all at 6.53 Å", "energy_meV_per_magnetic_atom": 0.0}, {"order": "parallel spins", "energy_meV_per_magnetic_atom": 0}, {"order": "spins opposed in none of the V–V pairs at 4.52 Å and half at 6.53 Å", "energy_meV_per_magnetic_atom": 0.1}, {"order": "spins opposed in all of the V–V pairs at 4.52 Å and all at 6.53 Å", "energy_meV_per_magnetic_atom": 0.1}]}, "structure": {"cell": {"a": 10.962, "b": 7.099, "c": 4.525, "beta": 110.1}, "sites": [["Sn", "4i", 0.3556, 0, 0.6488], ["V", "2a", 0, 0, 0], ["F", "4i", 0.1384, 0, 0.8814], ["F", "4i", 0.432, 0, 0.1844], ["F", "8j", 0.0824, 0.1904, 0.2946]], "relaxed_in": "r²SCAN+U+rVV10 (U = 1 eV on V)", "starting_structure": "a calculated one from the Alexandria database"}, "ground_state": {"method": "r²SCAN+U+rVV10", "program": "dft", "energy_above_hull_meV_per_atom": 101}, "notes_on_the_results": {"notes": ["By their coarse meshes of k-points, the list's energies can be several meV off.", "The lowest orders that were compared lie within 1 meV per magnetic atom of each other, so in this method the crystal would order only below about 10 K, if at all, unless other pairs of spins couple more strongly.", "The crystal's relaxation moved far from the starting structure.", "The magnetic order is undecided, since the lowest states are too close to rank with confidence. One of them has opposed spins and no net moment, and the values are for another.", "This is the lowest state found from 11 collinear starts. The list's distances and energies, per V, are from rougher runs with fewer k-points, on the structure relaxed from parallel spins. With the full k-points, and relaxed only where that promised a gain, the best other state lies within 0.1 meV per V of it. The gap depends on the order: in r²SCAN+U+rVV10 and on the same k-points, another state, with opposed spins and no net moment, has a gap that is 0.09 eV wider. In the rougher runs, an opposed order at 0.0 meV per V has a gap in r²SCAN+U+rVV10 that is 0.15 eV wider than parallel spins'. The list leaves out further states, from +0.1 up.", "The electrons with a U may settle in several states, and this is the lowest that a search found in this cell."]}}